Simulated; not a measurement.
{"formula": "Li2Pu2Br7", "space_group": "P-1", "property": "effective masses", "method": {"name": "r²SCAN+rVV10 without spin–orbit coupling or phonons, as the bare bands' conductivity masses, averaged over each edge's carriers at 300 K", "program": "The DFT code and BoltzTraP2 26.3.1"}, "notes": ["A carrier's mass is the harmonic mean over directions.", "The distance to the next band is the least at one k-point, among the states within 0.1 eV of the edge.", "A density-of-states mass is that of one band with both spins which would hold as many carriers.", "The moments are held in their order, which a real crystal may have lost at 300 K. Another order, even of nearly the same energy, can halve or double a heavy mass.", "Values are capped at 50 mₑ. A heavier mass is only rough, and the interpolation's noise can make it far too light.", "In reality an actinide's 5f bands are much changed by spin–orbit coupling and by correlation, which are left out, so the figures for any edge that is made of them are only a rough guide.", "Coordinates of k are in the reciprocal axes of the conventional cell.", "The remaining notes are on the crystal's structure and ground state.", "A partly filled 5f shell has several states in r²SCAN, and a calculation can end in one that is up to 0.1 eV per atom above the lowest, with another gap and another ranking of the magnetic orders. An order of the 5f electrons can distort a crystal far more here than it really does: in our tests it strained a cubic one by 3.5%. In our tests, r²SCAN put plutonium's dihalides, Pu₂Cl₅ and Pu₂Br₅ 50 to 150 meV per atom below mixtures of the metal and the trihalide. That is doubtful, since a study of the phase diagram of Pu and PuCl₃ found no lower chloride (Los Alamos report LADC-5728).", "r²SCAN puts the filled 5f levels of plutonium too high and the empty ones too low, so the real gap may be much wider than r²SCAN's, as it was by 1.5 to 2 eV in our tests of three dioxides.", "r²SCAN+rVV10 can choose the wrong magnetic order, or give one to a crystal that really has none."], "caution": "Some of these results are doubtful; see the notes after them.", "values": {"electron_mass_mₑ": "over 50", "electron_masses_by_direction_mₑ": {"at 16° from the normal to the bc plane": 47, "at 7° from b": "over 50", "normal to the ab plane": "over 50"}, "electron_density_of_states_mass_mₑ": 12, "effective_density_of_conduction_states_at_300_K_per_cm3": 1e+21, "conduction_bottom_at": "zone-boundary point k = (0.5, −0.5, 0)", "distance_to_the_next_conduction_band_of_its_spin_eV": 0.06, "distance_to_the_conduction_bottom_of_the_other_spin_eV": 1.74, "hole_mass_mₑ": 46, "hole_masses_by_direction_mₑ": {"at 10° from [110]": 18, "at 9° from [1−10]": "over 50", "normal to the ab plane": "over 50"}, "hole_density_of_states_mass_mₑ": 9.7, "effective_density_of_valence_states_at_300_K_per_cm3": 7.5e+20, "valence_top_at": "zone-boundary point k = (0.5, 0, −0.5)", "distance_to_the_next_valence_band_of_its_spin_eV": 0.34, "distance_to_the_valence_top_of_the_other_spin_eV": 2.2}, "structure": {"cell": {"a": 7.294, "b": 7.402, "c": 10.837, "alpha": 100.08, "beta": 97.1, "gamma": 119.1}, "sites": [["Li", "2i", 0.1747, 0.1559, 0.2172], ["Pu", "2i", 0.3285, 0.6696, 0.4977], ["Br", "1a", 0, 0, 0], ["Br", "2i", 0.0521, 0.7488, 0.6424], ["Br", "2i", 0.2904, 0.9282, 0.3328], ["Br", "2i", 0.4592, 0.4745, 0.6775]], "relaxed_in": "r²SCAN+rVV10", "starting_structure": "a calculated one from the Alexandria database"}, "ground_state": {"method": "r²SCAN+rVV10", "program": "dft", "energy_above_hull_meV_per_atom": 139, "magnetic_order": "ferromagnetic", "kind_of_order_is_decided_in_this_method": false}, "notes_on_the_results": {"notes": ["Electrons, whose edge lies at the zone-boundary point k = (0.5, −0.5, 0): 46.9 mₑ at 16° from the normal to the bc plane, 120 at 7° from b and 33000 normal to the ab plane, with a harmonic mean of 100. Their density-of-states mass, that of one band with both spins which would hold as many carriers as all their valleys do, is 11.8 mₑ. At the edge's own wavevector, the next band of its spin lies 0.18 eV higher. Among the states within 0.1 eV of the edge, that vertical distance falls to about 0.06 eV. The other spin's edge lies about 1.74 eV higher.", "Holes, whose edge lies at the zone-boundary point k = (0.5, 0, −0.5): 18.4 mₑ at 10° from [110], 93 at 9° from [1−10] and 3600 normal to the ab plane, with a harmonic mean of 45.9. Their density-of-states mass, that of one band with both spins which would hold as many carriers as all their valleys do, is 9.67 mₑ. At the edge's own wavevector, the next band of its spin lies 0.41 eV lower. Among the states within 0.1 eV of the edge, that vertical distance falls to about 0.34 eV. The other spin's edge lies about 2.20 eV lower.", "The gap of these bands, 0.30 eV, is well under HSE06's, 0.69, so their edges may be other states than the real ones, or have other shapes.", "The remaining notes are on the crystal's structure and ground state.", "The crystal's relaxation began in space group C2/m with 11 atoms in the primitive cell, and didn't keep that symmetry.", "The ground state's moments on plutonium are the spins alone, without the orbital moments that spin–orbit coupling brings. The real moments on plutonium, and their order, may be quite different, or they may vanish.", "The magnetic order is undecided, since an order that lay near or below parallel spins in rougher runs has no final run on this structure."], "on_the_method": {"known_error": "We have no test on magnets or on bands as narrow as its electrons' and holes', whose masses depend strongly on the functional, and whose real carriers often hop as small polarons."}}, "run_times": {"this_property": ["r²SCAN+rVV10 single point with band energies, 4 runs (11 atoms, 75 k-points, spin-polarised): from 2.6 min (bands at 124 k-points) to 4.1 min (bands at 62 k-points) on 16 vCPUs, summing to 12 min.", "BoltzTraP2, band interpolation and Boltzmann transport (11 atoms, 8 bands, 146 irreducible k-points): 6 s on 4 vCPUs (AMD EPYC).", "Together these used 3.3 vCPU-hours."]}}